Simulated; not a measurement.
{"formula": "Rb2Mg2InCl7", "space_group": "I4/mmm", "property": "effective masses", "method": {"name": "r²SCAN+rVV10 without spin–orbit coupling or phonons, as the bare bands' conductivity masses, averaged over each edge's carriers at 300 K", "program": "The DFT code and BoltzTraP2 26.3.1", "known_error": "In our tests against HSE06 with spin–orbit coupling, r²SCAN's mean masses were 8% off for the electrons of 12 semiconductors and 13% off for the holes of nine, which were mostly too light."}, "notes": ["A carrier's mass is the harmonic mean over directions.", "The distance to the next band is the least at one k-point, among the states within 0.1 eV of the edge.", "Spin–orbit coupling on its heavy atoms can change the masses markedly.", "Values are capped at 50 mₑ. A heavier mass is only rough, and the interpolation's noise can make it far too light.", "Coordinates of k are in the reciprocal axes of the conventional cell.", "The remaining notes are on the crystal's structure and ground state.", "The gap of a halide in r²SCAN+rVV10 is typically 25 to 35% too narrow, by our tests."], "structure": {"cell": {"a": 4.949, "c": 25.885}, "sites": [["Rb", "4e", 0, 0, 0.1822], ["Mg", "4e", 0, 0, 0.4029], ["In", "2a", 0, 0, 0], ["Cl", "2b", 0, 0, 0.5], ["Cl", "4e", 0, 0, 0.3074], ["Cl", "8g", 0, 0.5, 0.0938]], "relaxed_in": "r²SCAN+rVV10", "starting_structure": "a calculated one from the Alexandria database"}, "values": {"electron_mass_mₑ": 0.86, "electron_masses_by_direction_mₑ": {"in the ab plane": 0.68, "along c": 1.8}, "electron_density_of_states_mass_mₑ": 0.96, "effective_density_of_conduction_states_at_300_K_per_cm3": 2.3e+19, "conduction_bottom_at": "zone-boundary point k = (0, 0, 1)", "distance_to_the_next_conduction_band_eV": 0.29, "hole_mass_mₑ": 1.6, "hole_masses_by_direction_mₑ": {"in the ab plane": 1.0, "along c": "over 50"}, "hole_density_of_states_mass_mₑ": 3.6, "effective_density_of_valence_states_at_300_K_per_cm3": 1.7e+20, "valence_top_at": "zone-boundary point k = (0.5, 0, 0.5)", "distance_to_the_next_valence_band_eV": 0.72}, "ground_state": {"method": "r²SCAN+rVV10", "program": "dft", "energy_above_hull_meV_per_atom": 25, "magnetic_order": "none"}, "notes_on_the_results": {"notes": ["Holes, whose edge lies at the zone-boundary point k = (0.5, 0, 0.5): 1.04 mₑ in the ab plane and over 74000 along c, with a harmonic mean of 1.56. Their density-of-states mass, with all bands and valleys, is 3.57 mₑ. At the edge's own wavevector, the next band lies 0.82 eV lower. Among the states within 0.1 eV of the edge, that vertical distance falls to about 0.72 eV."]}, "run_times": {"this_property": ["r²SCAN+rVV10 single point with band energies, 2 runs (12 atoms, 49 k-points): 8 s (bands at 1 k-point) and 12 s (bands at 30 k-points) on 4 vCPUs (Intel Xeon).", "r²SCAN+rVV10 single point with band energies, 4 runs (12 atoms, 49 k-points): from 5 s (bands at 147 k-points) to 23 s (bands at 320 k-points) on 16 vCPUs, summing to 49 s.", "BoltzTraP2, band interpolation and Boltzmann transport (12 atoms, 3 bands, 407 irreducible k-points): 2 s on 4 vCPUs (AMD EPYC).", "Together these used 15 vCPU-minutes."]}}